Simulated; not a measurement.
{"formula": "Pb3(B3O7)(NO3)", "space_group": "Pnma", "property": "the gap in a hybrid whose share of exact exchange follows the crystal's screening", "method": {"name": "a dielectric-dependent hybrid, starting from the crystal as relaxed in r²SCAN", "program": "dft", "run_in": "DD-r²SCANH with spin–orbit coupling", "in_general": "DD-r²SCANH is r²SCAN with a share 1/ε∞ of exact exchange at every range. Elements beyond Ni bring spin–orbit coupling, except beside some lanthanides. Zero-point motion, narrowing wide gaps by up to 1 eV, is omitted. Allowing for both, over 39 solids (Riemelmoser et al., 2026, Nat. Commun. 17, 8323) its mean error was 0.1 eV for gaps under 4.5 eV and 0.4 above. HSE06 rivals it only below 2 eV. The DFT code gives the permittivity and the levels, and our own scripts find the band edges among them.", "caveats": ["This hybrid has no fitted number, but its authors chose r²SCAN as its base by agreement with measured band gaps, and this crystal may have been among those compared."]}, "notes": ["The DFT code calculated the crystal as relaxed in r²SCAN, with no atom moved, in the dielectric-dependent hybrid DD-r²SCANH, which here is r²SCAN with 28.5% exact exchange at every range."], "structure": {"cell": {"a": 10.392, "b": 7.987, "c": 11.162}, "sites": [["Pb", "4c", 0.2248, 0.25, 0.0387], ["Pb", "8d", 0.0802, 0.5206, 0.768], ["B", "4c", 0.1581, 0.25, 0.3046], ["B", "8d", 0.1243, 0.0982, 0.4969], ["N", "4c", 0.3863, 0.25, 0.5866], ["O", "4c", 0.0512, 0.25, 0.218], ["O", "4c", 0.1055, 0.25, 0.5559], ["O", "4c", 0.2801, 0.25, 0.2377], ["O", "4c", 0.3712, 0.25, 0.6977], ["O", "8d", 0.1038, 0.6137, 0.0308], ["O", "8d", 0.1216, 0.5448, 0.5628], ["O", "8d", 0.1519, 0.0958, 0.3772]], "relaxed_in": "r²SCAN", "starting_structure": "a measured one from the Crystallography Open Database"}, "values": {"band_gap_by_DD-r²SCANH_in_eV": 5.56, "excess_of_the_least_direct_gap_over_the_band_gap_by_DD-r²SCANH_in_eV": 0, "electronic_permittivity_by_r²SCAN": 3.51}, "notes_on_the_results": {"notes": ["That share is the inverse of the electronic permittivity, which by perturbation theory in r²SCAN is 3.51, the mean of the principal values 3.21, 3.63 and 3.70.", "Band gap in DD-r²SCANH, with spin–orbit coupling: 5.56 eV, direct, at Γ. Without the coupling the band gap is 5.77 eV."]}, "run_times": {"this_calculation": ["r²SCAN DFPT permittivity and Born charges with their ground state (68 atoms, 12 k-points, further k-points of its own for the field's response): 81 s on 16 vCPUs (Intel Xeon).", "r²SCAN-based global hybrid single point with band energies (68 atoms, 8 k-points, bands at 4 k-points): 4.4 min on 32 vCPUs (AMD EPYC).", "r²SCAN+SOC single point with band energies (68 atoms, 8 k-points, with a search for the band edges over many further k-points): 1.7 min on 16 vCPUs (Intel Xeon).", "r²SCAN-based global hybrid+SOC single point with band energies (68 atoms, 8 k-points, bands at 1 k-point): 3.2 h on 8 vCPUs (AMD EPYC).", "Together these used 29 vCPU-hours."]}}